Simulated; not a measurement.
{"step": "CH2N(CH2)CH2C(CH2)O* → CH2C(CH2)O* + CH2NCH2*", "face": "Cu(111)", "about": "Part of a network of reactions for the thermal atomic layer deposition of Cu on itself. The slab was cut from the crystal at rev-vdW-DF2's lattice (a = 3.608 Å), and is 6.2 Å thick, with its lowest 50% of atoms held. In rev-vdW-DF2's tests of this slab with Cl, CO and an adatom, a finer k-mesh than the energies' moved an energy of adsorption by up to 0.02 eV (1.4%), a wider cell (where the site was the same) by 0.03 eV (2.2%), and more held layers by 0.04 eV (3.0%), where the percentages are of those energies' mean size.", "method": "Plane-wave PAW DFT in our DFT code. rev-vdW-DF2 made the structures and vibrations, from starts that learned potentials proposed, and r²SCAN+rVV10, optB88-vdW and RPBE are single points on those structures. optB88-vdW is close kin to rev-vdW-DF2, so their agreement shows little, and RPBE has no dispersion, so it binds large fragments too weakly. A star marks what is adsorbed. Each fragment is alone in its cell on a clean face, where a film that grows is crowded and rough. Energies are electronic, with no zero-point energy unless they say so. The slab is Cu64, with its lowest 32 atoms held, in a cell of 0.90 nm² by 22.5 Å, with a dipole correction. Its k-mesh is 2×2 shifted for structures and 4×4 shifted for energies, which are extrapolated from a Gaussian smearing of 0.2 eV. Each energy had a search for lower electronic states. rev-vdW-DF2's also tested for a magnet, and the other methods have spin only where it found one. Wavenumbers are with the slab held still, so by the reduced mass the stretch of a bond to one of its atoms is too low, by up to about half where that atom is much the lighter. Reactants and products are each at their lowest found, and apart, from runs that aren't among those timed here. Atoms count as bonded within 1.22 times the sum of their covalent radii plus 0.1 Å, and hollows of different stacking aren't told apart.", "search": "The learned potential PET-MAD began 18 scans and 40 guesses with the bonds half made, and refined the lowest, which it also tried at 24 other places. Another learned potential climbed from 32 copies of the lowest tops. DFT tried 2 of the lowest paths, and a lower one may exist. Moves between sites and conformers are taken to be faster than the step. One calculator jumped between all these structures, which is the likely cause of any warning on its trajectory's energy.", "known_errors": ["Against 15 barriers of small molecules on Ru, Rh, Ir and NiAl, derived from measurements (three are those of functionals that match molecular beams, one of them RPBE), the mean absolute error was 0.41 eV (46% of the mean size) in rev-vdW-DF2, 0.50 (55%) in r²SCAN+rVV10, 0.35 (39%) in optB88-vdW and 0.16 (18%) in RPBE. On average rev-vdW-DF2 put the 7 from the gas 0.56 eV (77%) too low, the 5 splittings on the surface 0.29 eV (31%) too low and the 3 recombinations 0.28 eV (22%) too high. In rev-vdW-DF2, 29 differences between them of over 0.2 eV (0.87 on average) were 58% off, and 86% had the right sign. So rev-vdW-DF2 missed our pass mark (0.2 eV and 25%, with differences under 50% off and 85% right in sign). RPBE met it. Trends between faces are barely tested. No measured case had a halogen, a precursor or a large ligand, or was on Mo or a silicide.", "A random 162 steps were searched again on PET-MAD alone, about three times as hard and from another seed. In rev-vdW-DF2 its top was over 0.1 eV lower (about 14% of a typical barrier) in 24, and that much higher in 11. Only 10 of the lower ones were converged saddles that lead to the products, and those were at most 0.5 eV lower.", "As a test of the program alone, VASP made r²SCAN+rVV10 single points on the same structures for 1099 steps of smaller fragments without spin. Its barriers differed from our DFT code's by a mean 0.004 eV (0.6% of their mean size), and by at most 0.03."], "outcome": "The top is a saddle that was converged on DFT's forces, with a negative curvature along its mode. DFT relaxations from its two sides gave the structures before and after it. Those could stop at 0.05 eV/Å, so either may be a shelf and no true minimum.", "top_above_the_reactants_eV": {"rev-vdW-DF2": 0.96, "r²SCAN+rVV10": 0.94, "optB88-vdW": 0.97, "RPBE": 1.03, "range": "0.09 eV, 9% of their mean size (0.03 eV without RPBE)"}, "reaction_energy_eV": {"rev-vdW-DF2": -0.03, "r²SCAN+rVV10": -0.34, "optB88-vdW": 0.03, "RPBE": 0.12, "range": "0.46 eV, 354% of their mean size (0.37 eV without RPBE)", "signs": "differ, but only by RPBE's"}, "rates": {"about": "By transition-state theory, at kT/h over the highest in free energy of the top and the two sides, with no tunnelling, diffusion or count of equivalent paths. Where two fragments meet, a constant is per site, and is to be multiplied by both coverages. The adsorbate's atoms vibrate harmonically on a rigid slab, with imaginary modes and those under 50 cm⁻¹ raised to that, which understates the entropy of what is loosely bound.", "°C": [200, 300, 400], "forward": {"rev-vdW-DF2_zero_point_change_to_the_top_eV": -0.13, "rev-vdW-DF2_prefactor_over_the_top_at_300_°C_per_s": "8.8e+12", "log10_rate_constant_per_s": {"rev-vdW-DF2": [4.0, 5.6, 6.8], "r²SCAN+rVV10": [4.2, 5.8, 6.9], "optB88-vdW": [4.0, 5.6, 6.8], "RPBE": [3.3, 5.1, 6.3], "range": [0.9, 0.7, 0.6], "range_without_RPBE": [0.2, 0.2, 0.1]}}, "backward": {"rev-vdW-DF2_zero_point_change_to_the_top_eV": -0.01, "rev-vdW-DF2_prefactor_over_the_top_at_300_°C_per_s": "4.2e+12", "log10_rate_constant_per_s": {"rev-vdW-DF2": [2.1, 3.9, 5.2], "r²SCAN+rVV10": [-0.9, 1.4, 3.1], "optB88-vdW": [2.7, 4.5, 5.7], "RPBE": [3.0, 4.7, 5.9], "range": [3.9, 3.3, 2.8], "range_without_RPBE": [3.6, 3.1, 2.6]}}}, "in_rev-vdW-DF2": {"apart": {"CH2N(CH2)CH2C(CH2)O*": "O to 3 Cu; C to 1 Cu (×2)", "CH2C(CH2)O*": "C to 1 Cu (×3); O to 2 Cu", "CH2NCH2*": "C to 1 Cu (×2); N to 1 Cu"}, "along_the_path": {"before": {"eV_against_the_top_on_the_structures_mesh": -0.78, "parting_C6–N9_Å": 1.49, "bonded": "C to 1 Cu (×3); O to 1 Cu; N to 1 Cu"}, "top": {"eV_against_the_top_on_the_structures_mesh": 0.0, "parting_C6–N9_Å": 2.2, "bonded": "C to 1 Cu (×3); O to 1 Cu; N to 1 Cu"}, "after": {"eV_against_the_top_on_the_structures_mesh": -0.97, "parting_C6–N9_Å": 3.56, "bonded": "C to 1 Cu (×4); O to 1 Cu; N to 1 Cu"}}, "at_the_top": {"bonds_to_the_slab_Å": {"C1–Cu(s)": [2.08], "O5–Cu(s)": [1.97], "N9–Cu(s)": [2.03], "C10–Cu(s)": [2.06], "C13–Cu(s)": [2.06]}, "own_bonds_Å": {"C1–C4": 1.45, "C4–O5": 1.3, "C4–C6": 1.41, "N9–C10": 1.4, "N9–C13": 1.4}, "bader_charge_e": -0.93, "bader_charges_e": {"C1": -0.2, "C4": 0.72, "O5": -1.11, "C6": -0.01, "N9": -0.95, "C10": 0.21, "C13": 0.2}, "work_function_eV": {"clean": 5.02, "with_it": 4.36}, "d_band_centre_of_the_bonded_atoms_when_clean_eV": -2.44, "largest_move_of_a_slab_atom_Å": 0.16, "wavenumbers_cm-1": "285i 79 84 86 94 156 202 263 287 314 383 408 432 503 517 612 627 657 700 715 817 835 873 911 915 972 1009 1028 1070 1190 1227 1275 1337 1406 1408 1438 1439 2917 2925 2930 3018 3024 3038 3062 3165", "structure_Å": "C1 0.00 0.00 2.17; H2 -0.94 0.17 2.71; H3 0.27 -1.07 2.16; C4 1.12 0.83 2.58; O5 2.31 0.65 2.08; C6 0.92 1.92 3.45; H7 -0.06 2.09 3.90; H8 1.78 2.37 3.93; N9 0.95 3.48 1.89; C10 -0.21 4.25 2.03; H11 -0.13 5.15 2.66; H12 -1.10 3.64 2.26; C13 2.17 4.18 2.02; H14 3.00 3.51 2.25; H15 2.14 5.08 2.65; Cu(s) -0.31 0.41 0.15; Cu(s) 2.37 0.41 0.12; Cu(s) 1.00 2.66 0.04; Cu(s) -0.35 4.88 0.07; Cu(s) 2.39 4.86 0.08"}}, "run_times": ["a search for a fragment's poses with the learned potential PET-MAD (79 atoms): 631 s on 16 vCPUs (AMD EPYC).", "a search for a step's saddles with the learned potential PET-MAD (79 atoms): 719 s on 16 vCPUs (AMD EPYC).", "rev-vdW-DF2 search for a saddle and its ends in our DFT code, with the learned potential PET-MAD choosing the steps (79 atoms): 810 s on 16 vCPUs (Intel Xeon).", "rev-vdW-DF2 relaxation of a slab in our DFT code (64 atoms): 33 s on 16 vCPUs (AMD EPYC).", "rev-vdW-DF2 single point on a slab in our DFT code, with a search for lower electronic states, 3 runs (64 to 79 atoms): 61 to 363 s each on 16 vCPUs (AMD EPYC, Intel Xeon).", "r²SCAN+rVV10 single point on a slab in our DFT code, with a search for lower electronic states, 2 runs (64 to 79 atoms): 156 to 254 s each on 16 vCPUs (AMD EPYC).", "optB88-vdW single point on a slab in our DFT code, with a search for lower electronic states, 2 runs (64 to 79 atoms): 51 to 180 s each on 16 vCPUs (AMD EPYC, Intel Xeon).", "RPBE single point on a slab in our DFT code, with a search for lower electronic states, 2 runs (64 to 79 atoms): 42 to 56 s each on 16 vCPUs (AMD EPYC).", "searches for saddles and their ends with a learned potential, and not DFT (79 atoms): 21 s on one shared H100.", "rev-vdW-DF2 force constants of an adsorbate by finite differences in our DFT code, 3 runs (79 atoms): 297 to 1,380 s each on 16 vCPUs (AMD EPYC, Intel Xeon)."]}